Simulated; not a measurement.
{"material": "amorphous Sb₁₈Ge₁₄Te₅₁Se₁₇", "family": "infrared chalcogenide glasses", "design": {"base": "Te", "second": "Ge", "second_percent": 14, "third": "Se", "third_percent": 17, "fourth": "Sb", "fourth_percent": 18}, "nominal_atomic_percent": {"Ge": 14.0, "Sb": 18.0, "Se": 17.0, "Te": 51.0}, "method": "One cell of this glass, which learned potentials quenched from the melt and DFT then relaxed. One cell's values scatter about the glass's. The melts were cooled under a load, which was chosen to bring six trial glasses near their measured densities. So fast a quench leaves more disorder than a real glass has, and the composition may really crystallise or unmix. VASP then calculated the cells in r²SCAN+rVV10 at one k-point, without spin. A cell counts as relaxed if no force is over 0.15 eV/Å. A learned potential proposes how the ions follow a strain or a field, and directions in which it slides are pinned. That can leave one cell's modulus a fifth too high. The moduli are Voigt's averages, an upper bound. Neighbours are counted within 0.4 Å of the sum of their covalent radii but not across four-membered rings, and their means are over the atoms. The mean bond length averages each kind of bond's median. The formation energy is from the elements' crystals and molecules, whose runs had their own cutoff and k-meshes, with no correction. The electrons' responses are plain r²SCAN's. The spectrum is of independent electrons on a finer mesh, with the empty bands raised by HSE06's shift. Tauc's line is fitted where α is 100,000 to 400,000 per cm. The index is at 1550 nm, from that spectrum alone. The index leaves out the defects' absorption, below the Tauc gap or under 0.25 eV in r²SCAN. A nearly gapless cell's index can be a fifth from the others'.", "check_against_measurements": {"summary": "Against measurements on chalcogenide films and glasses, this method's mean error, and its root-mean-square error in a change, were: density 3% low and 4% (32 cases, and 1 with no value); Young's modulus 14% low and 20% (32 cases); index 7% high and 11% (18 cases); dielectric constant κ 4% high and 24% (8 cases, and 2 with no value); Tauc gap 22% low and 29% (27 cases). Over amorphous materials of all sorts, they were 1% high and 2% for 50 bond lengths, and 1% high and 13% for 53 coordination numbers. Between like materials the Tauc gap did no better than predicting no change. There were too few cases to judge dielectric constant κ. No formation energy or thermal conductivity was compared.", "properties": {"density": {"bar": "met", "least_change_taken_as_resolved": "10%"}, "Young's modulus": {"bar": "missed, with an error in a change of 20%, against a bar of 13% and 44% for predicting no change", "least_change_taken_as_resolved": "22%"}, "refractive index": {"bar": "missed, with an error in a change of 11%, against a bar of 3.5% and 22% for predicting no change", "least_change_taken_as_resolved": "13%"}, "mean bond length": {"bar": "missed, with an error in a change of 2.7% among films, against a bar of 2% and 22% for predicting no change", "least_change_taken_as_resolved": "4%"}, "mean coordination number": {"bar": "missed, with an error in a change of 13% (15% among films), against a bar of 10% and 69% for predicting no change", "least_change_taken_as_resolved": "17%"}}, "failed": {"Tauc gap, between like materials": "an error in a change of 29%, against a bar of 9% and 24% for predicting no change"}}, "atoms_in_the_cell": {"Ge": 14, "Sb": 18, "Se": 17, "Te": 51}, "density_g_per_cm3": 5.513, "youngs_modulus_gpa": 19.731, "mean_coordination": 2.58, "mean_bond_length_angstrom": 2.726, "formation_energy_ev_per_atom": -0.02, "bulk_modulus_gpa": 17.398, "shear_modulus_gpa": 7.525, "failures": [], "structure_from_the_learned_potential": {"cubic_cell_side_angstrom": 14.862, "positions_angstrom": {"Ge": [[14.053, 11.68, 7.622], [1.55, 12.019, 8.219], [0.689, 10.311, 14.43], [8.212, 14.13, 6.69], [11.098, 14.582, 8.253], [0.511, 0.949, 3.882], [14.417, 14.532, 10.187], [3.994, 10.521, 6.114], [2.4, 4.305, 6.759], [7.507, 8.748, 1.519], [4.664, 1.029, 1.948], [11.308, 6.534, 9.392], [5.125, 3.593, 9.744], [5.213, 2.154, 13.189]], "Sb": [[9.228, 3.11, 8.72], [11.94, 9.393, 4.755], [14.156, 8.901, 11.35], [11.378, 6.195, 1.943], [6.794, 2.114, 5.226], [3.684, 10.816, 11.117], [7.698, 7.346, 9.221], [2.071, 13.343, 1.199], [10.928, 3.487, 13.562], [3.105, 4.739, 1.393], [11.635, 1.594, 2.337], [8.126, 3.128, 1.419], [7.022, 11.063, 13.272], [12.586, 12.514, 12.983], [4.326, 7.735, 3.98], [12.812, 2.763, 10.512], [3.523, 6.895, 10.041], [13.283, 9.743, 0.983]], "Se": [[4.034, 13.67, 2.791], [5.129, 8.669, 11.019], [6.3, 4.344, 7.827], [6.05, 3.934, 14.361], [5.949, 10.559, 7.544], [13.865, 1.368, 8.591], [10.047, 3.336, 3.37], [6.029, 0.15, 6.821], [2.604, 10.747, 0.872], [8.972, 13.157, 8.754], [9.755, 1.031, 6.36], [1.267, 8.462, 12.993], [5.176, 5.369, 11.312], [2.757, 12.502, 6.242], [2.01, 9.954, 9.323], [0.402, 12.132, 12.896], [4.518, 10.391, 3.79]], "Te": [[12.238, 6.486, 5.008], [13.771, 6.952, 0.656], [2.524, 8.382, 6.337], [5.772, 14.684, 14.32], [8.121, 6.041, 4.819], [4.557, 6.365, 7.344], [2.691, 2.959, 9.099], [13.576, 9.198, 7.369], [9.41, 5.595, 14.696], [9.175, 5.374, 10.712], [2.071, 13.984, 9.792], [12.684, 13.068, 0.854], [2.825, 7.563, 1.413], [6.265, 1.57, 10.842], [14.447, 9.932, 3.641], [13.289, 13.65, 6.129], [5.396, 7.855, 14.811], [3.314, 13.758, 13.471], [8.132, 8.489, 13.489], [7.054, 8.6, 4.511], [0.811, 4.277, 3.091], [4.122, 2.807, 4.473], [12.802, 12.448, 9.782], [9.657, 7.616, 7.149], [13.147, 6.219, 11.643], [10.461, 8.891, 2.118], [1.96, 4.833, 13.683], [9.541, 1.245, 14.491], [2.167, 1.284, 5.89], [9.793, 12.471, 0.902], [10.628, 12.576, 3.741], [0.19, 5.586, 7.71], [9.238, 12.718, 12.755], [11.76, 4.227, 7.959], [6.209, 4.885, 3.073], [6.936, 11.43, 1.242], [10.313, 1.159, 10.501], [2.557, 2.184, 13.088], [7.291, 0.618, 2.844], [9.517, 10.553, 7.826], [1.396, 1.605, 1.54], [14.731, 13.272, 3.777], [5.356, 12.279, 9.325], [13.067, 3.272, 0.514], [11.991, 9.682, 13.013], [9.102, 9.509, 10.433], [13.912, 0.761, 12.471], [0.139, 6.498, 4.756], [8.164, 12.235, 4.867], [13.234, 2.238, 4.646], [0.495, 4.758, 10.513]]}}, "structure_relaxed_by_dft": {"cubic_cell_side_angstrom": 14.935, "positions_angstrom": {"Ge": [[14.099, 11.78, 7.626], [1.519, 12.097, 8.222], [0.756, 10.381, 14.475], [8.221, 14.183, 6.658], [11.129, 14.695, 8.238], [0.52, 0.875, 3.942], [14.49, 14.539, 10.269], [4.107, 10.636, 6.155], [2.221, 4.459, 6.857], [6.996, 8.668, 1.244], [4.668, 1.182, 1.964], [11.586, 6.441, 9.462], [5.166, 3.684, 9.835], [5.253, 2.269, 13.344]], "Sb": [[9.213, 3.142, 8.881], [11.982, 9.414, 4.612], [14.246, 8.773, 11.331], [11.676, 6.049, 1.923], [6.78, 2.162, 5.332], [3.589, 10.912, 11.104], [7.798, 7.419, 9.245], [2.116, 13.427, 1.163], [10.866, 3.4, 13.547], [3.099, 4.907, 1.523], [11.643, 1.541, 2.341], [8.206, 3.23, 1.46], [6.969, 11.115, 13.199], [12.61, 12.504, 13.01], [4.691, 7.978, 3.995], [12.896, 2.71, 10.578], [3.54, 7.005, 10.077], [13.406, 9.694, 0.918]], "Se": [[4.043, 13.863, 2.798], [5.145, 8.829, 10.935], [6.373, 4.387, 7.921], [6.073, 4.03, 14.581], [5.986, 10.654, 7.679], [13.973, 1.317, 8.669], [10.189, 3.405, 3.369], [5.998, 0.1, 6.767], [2.799, 10.897, 0.671], [9.031, 13.227, 8.716], [9.741, 1.023, 6.31], [1.392, 8.619, 12.931], [5.162, 5.471, 11.384], [2.77, 12.557, 6.258], [2.004, 9.979, 9.226], [0.364, 12.26, 13.041], [4.7, 10.614, 3.848]], "Te": [[12.418, 6.469, 4.963], [14.138, 6.919, 0.655], [2.663, 8.437, 6.135], [5.819, 14.858, 14.448], [8.207, 5.94, 4.998], [4.556, 6.365, 7.38], [2.754, 2.991, 9.152], [13.836, 9.294, 7.262], [9.596, 5.61, 14.756], [9.303, 5.445, 10.773], [2.076, 13.997, 9.886], [12.561, 12.932, 0.851], [2.622, 7.701, 1.656], [6.35, 1.717, 10.997], [14.526, 9.89, 3.56], [13.214, 13.616, 6.022], [4.78, 8.004, 14.729], [3.373, 13.95, 13.532], [7.897, 8.484, 13.548], [7.302, 8.548, 5.068], [0.59, 4.282, 2.787], [4.095, 2.923, 4.582], [12.792, 12.515, 9.789], [9.911, 7.666, 7.331], [13.286, 6.126, 11.908], [10.496, 8.629, 2.161], [2.14, 4.96, 13.815], [9.467, 1.207, 14.653], [2.145, 1.388, 5.954], [9.757, 12.226, 0.891], [10.564, 12.475, 3.748], [0.083, 5.679, 8.041], [9.3, 12.708, 12.874], [11.747, 4.132, 7.985], [6.351, 5.031, 3.12], [6.748, 11.447, 1.08], [10.423, 1.124, 10.585], [2.595, 2.286, 13.261], [7.286, 0.743, 2.864], [9.727, 10.598, 7.889], [1.358, 1.627, 1.603], [14.921, 13.271, 3.808], [5.304, 12.422, 9.388], [13.061, 3.146, 0.367], [12.091, 9.66, 12.961], [9.121, 9.637, 10.471], [13.994, 0.722, 12.55], [0.217, 6.345, 4.879], [8.051, 12.299, 4.82], [13.326, 2.249, 4.578], [0.641, 4.681, 10.668]]}}, "run_times": ["melt and quench on a learned NEP in LAMMPS, and an anneal on PET-MAD-S 1.6, 6 runs (100 atoms): 845 to 941 s each on 4 vCPUs (AMD EPYC, Intel Xeon).", "r²SCAN+rVV10 relaxation in VASP, 6 runs (100 atoms): 514 to 1,586 s each on 16 vCPUs (AMD EPYC, Intel Xeon).", "r²SCAN response to a field in VASP, 4 runs (100 atoms): 1,317 to 5,412 s each on 16 vCPUs (AMD EPYC, Intel Xeon).", "r²SCAN+rVV10 force constants in VASP, 4 runs (100 atoms): 605 to 1,102 s each on 16 vCPUs (AMD EPYC).", "r²SCAN+rVV10 elastic constants in VASP, 6 runs (100 atoms): 1,026 to 1,437 s each on 16 vCPUs (AMD EPYC, Intel Xeon).", "HSE06 levels in VASP, 4 runs (100 atoms): 170 to 281 s each on 16 vCPUs (AMD EPYC, Intel Xeon).", "r²SCAN optical spectrum in VASP, 4 runs (100 atoms): 414 to 620 s each on 16 vCPUs (Intel Xeon)."]}